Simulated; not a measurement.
{"formula": "TlRhBr6", "space_group": "C2/m", "property": "effective masses", "method": {"name": "r²SCAN+rVV10 without spin–orbit coupling or phonons, as the bare bands' conductivity masses, averaged over each edge's carriers at 300 K", "program": "The DFT code and BoltzTraP2 26.3.1", "known_error": "We have no test on the edges of a gap that may lie between d levels, whose masses depend strongly on the functional."}, "notes": ["A carrier's mass is the harmonic mean over directions.", "The distance to the next band is the least at one k-point, among the states within 0.1 eV of the edge.", "Spin–orbit coupling on its heavy atoms can change the masses markedly.", "Coordinates of k are in the reciprocal axes of the conventional cell.", "The remaining notes are on the crystal's structure and ground state.", "In our tests on compounds of Rh, Ir, Pd, Pt or Au with oxygen or a halogen, the gap in r²SCAN+rVV10 was typically 30 to 50% narrower than HSE06's, which may itself be too wide."], "caution": "Some of these results are doubtful; see the notes after them.", "structure": {"cell": {"a": 8.039, "b": 10.219, "c": 6.887, "beta": 110.58}, "sites": [["Tl", "2a", 0, 0, 0], ["Rh", "2c", 0, 0, 0.5], ["Br", "4i", 0.2664, 0, 0.3961], ["Br", "8j", 0.1298, 0.1697, 0.7703]], "relaxed_in": "r²SCAN+rVV10", "starting_structure": "a calculated one from the Alexandria database"}, "values": {"electron_mass_mₑ": 1.3, "electron_masses_by_direction_mₑ": {"at 15° from a": 0.9, "along b": 1.5, "at 15° from the normal to the ab plane": 2.1}, "electron_density_of_states_mass_mₑ": 1.3, "effective_density_of_conduction_states_at_300_K_per_cm3": 3.6e+19, "conduction_bottom_at": "Γ", "distance_to_the_next_conduction_band_eV": 0.38, "hole_mass_mₑ": 2.0, "hole_masses_by_direction_mₑ": {"at 15° from [10−1]": 1.2, "along b": 1.8, "at 5° from [101]": 8.6}, "hole_density_of_states_mass_mₑ": 2.4, "effective_density_of_valence_states_at_300_K_per_cm3": 9.2e+19, "valence_top_at": "zone-boundary point k = (0, 1, 0)", "distance_to_the_next_valence_band_eV": 0.15}, "ground_state": {"method": "r²SCAN+rVV10", "program": "dft", "energy_above_hull_meV_per_atom": 68, "magnetic_order": "none"}, "notes_on_the_results": {"notes": ["The gap of these bands, 1.19 eV, is well under HSE06's with spin–orbit coupling, 2.03, but HSE06 can overstate the gaps of such compounds, so either may be the nearer.", "The remaining notes are on the crystal's structure and ground state.", "Started from a learned potential's guess instead, DFT relaxes the crystal into another form, with space group C2/m and 30.61 Å³ per atom, which is 18 meV per atom lower, and which the energy above the hull doesn't count."]}, "run_times": {"this_property": ["r²SCAN+rVV10 single point with band energies, 5 runs (8 atoms, 45 k-points): from 9 s (bands at 63 k-points) to 22 s (bands at 292 k-points) on 16 vCPUs (Intel Xeon), summing to 73 s.", "BoltzTraP2, band interpolation and Boltzmann transport (8 atoms, 5 bands, 569 irreducible k-points): 4 s on 4 vCPUs (AMD EPYC).", "Together these used 20 vCPU-minutes."]}}